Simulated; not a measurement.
{"formula": "Mg3V2O8", "space_group": "R-3m", "property": "point defect", "of": {"defect": "F on O's site", "site": ["O", "18h", 0.154, 0.846, 0.5824]}, "method": {"name": "HSE06 supercell at one k-point, with the atoms held where r²SCAN left them after a search in PBEsol, and corrected for its size", "program": "VASP 6.6.1, with our DFT code for the band gap and the permittivities, and pydefect 0.10.1 for the correction"}, "notes": ["Charges from +1 to −1 were calculated, in a supercell of 78 atoms whose images lie 9.8 Å apart. There, at one mean-value k-point, away from Γ, VASP relaxed eleven defect structures with PBEsol, and then, with r²SCAN, the best at each charge that the defect held. A relaxation stops, often at its first step in the second functional, once it is predicted to gain under 4 meV more in the first or 8 meV in the second, and that gain is counted. One that runs out of steps may have up to 50 meV left. The size correction (after Kumagai and Oba) uses a static permittivity of 8.4 to 9.3 by axis. Of two sites it is on the one that is lowest at a charge of +1, by 0.46 eV in PBEsol. Its other charges were started only there, and on another site its levels may differ.", "Only the nearest neighbours are listed, so longer bonds may be left out.", "In such a compound of V, HSE06's gap may be too wide as well as too narrow, and the levels' depths err with it.", "The remaining notes are on the crystal's structure and ground state.", "In our tests on thirteen oxides of pentavalent V, the gap in r²SCAN was from 13% narrower than the measured one to 30% wider, and more often wider."], "caution": "Some of these results are doubtful; see the notes after them.", "structure": {"cell": {"a": 5.992, "c": 13.728}, "sites": [["Mg", "9d", 0.5, 0, 0.5], ["V", "6c", 0, 0, 0.3759], ["O", "6c", 0, 0, 0.2445], ["O", "18h", 0.154, 0.846, 0.5824]], "relaxed_in": "r²SCAN", "starting_structure": "a calculated one from the Materials Project"}, "values": {"host_band_gap_eV": 4.98, "stable_charges": [1, 0], "transition_levels": [{"charges": "+1/0", "above_valence_band_eV": 2.65, "below_conduction_band_eV": 2.32}]}, "ground_state": {"method": "r²SCAN", "program": "our DFT code", "energy_above_hull_meV_per_atom": 19, "magnetic_order": "none"}, "notes_on_the_results": {"notes": ["VASP then ran HSE06 on two of the defect's structures and on the perfect cell, with the atoms held. Those are the states that were stable in r²SCAN or might become so, and the hybrid hasn't tested any other charge. The valence-band top is the perfect cell's highest level, moved by r²SCAN's step from its k-point to the true top, and the gap of 5.0 eV is HSE06's by our DFT code.", "As the Fermi level rises through the gap, the defect's charge goes from +1 to 0. (+1/0) lies 2.65 eV above the valence-band top and 2.32 eV below the conduction-band bottom. No negative state was found to be stable in the gap.", "Counting from the valence-band top, the study from r²SCAN's energies, in the same gap, has (+1/0) at 3.06 eV.", "At a charge of +1, it has 1 V at 1.85 Å and 2 Mg at 2.20 Å, where O had 1 V at 1.70 Å and 2 Mg at 2.13 Å. At a charge of 0, with one unpaired electron and 89% of the atoms' spin on one V, it has 1 V at 1.96 Å and 2 Mg at 2.13 Å, where O had 1 V at 1.70 Å and 2 Mg at 2.13 Å.", "At a charge of +1, HSE06 leaves a force of 0.9 eV/Å, net of any in the perfect cell, on an atom, so that state might gain up to some tenths of an eV by relaxing.", "At a charge of −1 the extra electrons spread widely from each of the search's usual starting structures that settled in PBEsol, whose conduction band lies too low. A DX centre isn't ruled out.", "The remaining notes are on the crystal's structure and ground state.", "The crystal lies 19 meV per atom above another structure of this formula, one from the Materials Project in space group Cmce."], "on_the_method": {"known_error": "Twenty donors' levels were 0.13 eV from measured ones on average, but the eight deeper than 0.1 eV were 0.3 off and the worst 1.2."}}, "run_times": {"this_property": ["Our DFT code, r²SCAN single point (13 atoms, 4×4×4 k-mesh): 5 s on 4 vCPUs (AMD EPYC).", "Our DFT code, HSE06 single point with band energies (13 atoms, 50 k-points, bands at 4 k-points): 32 s on 16 vCPUs (AMD EPYC).", "Our DFT code, r²SCAN single point with band energies (13 atoms, 5×5×5 k-mesh, bands at 4 k-points): 6 s on 4 vCPUs (AMD EPYC).", "Our DFT code, r²SCAN DFPT Γ-point phonons, permittivity and Born charges with their ground state (13 atoms, 4×4×4 k-mesh, further k-points of its own for the field's response): 18 s on 16 vCPUs (AMD EPYC).", "pydefect, finite-size charge corrections, 12 runs: 2 to 3 s each on 4 vCPUs, summing to 26 s.", "Its runs, timed or not, include those on the perfect crystal, and the semilocal search for the defect's structures."]}}